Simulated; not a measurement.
{"material": "CuAl on GaN(0001)", "family": "contacts to nitride semiconductors", "design": {"semiconductor": "GaN", "face": "(0001)", "contact": "CuAl"}, "name": "CuAl on GaN(0001)", "semiconductor": "GaN", "semiconductor_face": "(0001)", "contact": "CuAl", "contact_structure": "relaxed from COD 9017528", "contact_space_group": "C2/m", "spin": "none, so any magnetic order is left out", "terminating_element": null, "segregated_element": null, "method": "Periodic cells of alternating semiconductor and contact, each with two interfaces and its own orientation of the contact, which takes the strain. The learned potential PET-MAD chose each cell's endings and arrangement. Our DFT code then relaxed all but the semiconductor's middle in r²SCAN (PAW, 480 eV). A barrier joins r²SCAN's Fermi level to the bulk's HSE06 band edges through the electrostatic potential in that middle, with spin–orbit coupling in the valence edge. It is the named face's, and the interface energy is the mean of that face's and the opposite one's. The interface energy is against the bulk semiconductor and the strained contact, whose strain energy is the learned potential's, at the chemical potentials given, which are in the middle of any range that is left free, and against the pure element for any added atoms. That with no reservoir has each cell at the potentials that favour it least, of those that the two crystals allow. A relaxation has settled once its forces are under 0.12 eV/Å and the next step promises under 0.03 eV, or once they are under 0.35 eV/Å and two steps have gained under 0.03 eV.", "check_against_measurements": {"summary": "This method failed its comparison with measurements on such contacts. Against published electron barriers of 13 contacts on GaN and AlN, it was 1.16 eV off (root mean square), though studies of n-type and p-type layers differ by more than that among themselves. Within one study, the difference between two contacts was 1.00 eV off, which is worse than the 0.42 eV of predicting none. AlGaN₂, BN, most compounds and interface energies are unchecked. That comparison came before the search was made to favour stoichiometric faces, and a rerun of most of its cases was still worse than predicting none. The calculated gaps of GaN and AlN are 3.15 and 5.61 eV, against a measured 3.43 (Liu et al., MRS Proceedings) and 6.02 (Physical Review B 82, 075208, 2010). So these values are this method's, and aren't known to be a real contact's.", "properties": {}}, "notes": ["on this polar face the barrier is rough, as the potential's slope in the semiconductor's middle is followed in a straight line to the face", "every interface is clean and at 0 K; the search lets the outer 3 to 4 Å of each crystal mix, which for a reactive metal can take up most or all of the contact, as that may be only 11 Å thick", "the search is short and can miss the lowest arrangement, and the barriers have no image lowering or band bending", "the k-mesh is shifted to leave out the zone's centre, so states at a band's very edge aren't sampled; a negative barrier means that the Fermi level lies in the band, and its size is rough", "VASP supplied the band edges' small steps from the k-mesh to the true extrema, and the spin–orbit shift", "in choosing the cells, any more or less N than a stoichiometric face has was priced at whichever end of the semiconductor's range of chemical potentials favours it least", "the search could add or remove outer atoms, so the element that meets the contact needn't be the one that usually ends this face"], "caution": "Some of these results are doubtful; see the notes after them.", "electron_barrier_eV": 1.01, "hole_barrier_eV": 2.15, "hse06_band_gap_eV": 3.15, "interface_energy_J_per_m2": -0.51, "interface_energy_with_no_reservoir_J_per_m2": 0.35, "values_are": "means over the cells", "cells_without_a_result": 0, "barrier_standard_error_eV": 0.27, "barrier_standard_error_is": "from the 0.27 eV by which such a contact's cells usually scatter", "chemical_potentials_against_the_elements_eV": {"Ga": -0.65, "N": -0.65, "Cu": -0.24, "Al": -0.24}, "cells": [{"contact_face": "(110)", "contact_strains_percent": [3.9, -6.9], "area_angstrom2": 35.2, "formula": "Al20Cu15Ga31N35", "electron_barrier_eV": 1.01, "hole_barrier_eV": 2.15, "interface_energy_J_per_m2": -0.51, "rough_electron_barrier_at_the_opposite_face_eV": 0.7, "k_mesh": [6, 6, 1], "largest_force_eV_per_angstrom": 0.099, "relaxation_settled": true, "thickest_mixed_layer_angstrom": 0.7, "contact_atoms": 35, "contact_atoms_over_3.6_angstrom_from_the_semiconductors": 23, "structure_from_the_learned_potential": {"lattice_angstrom": [[6.377, 0.0, 0.0], [-3.188, 5.523, 0.0], [-1.054, 0.464, 35.136]], "species": ["Cu", "Cu", "Cu", "Cu", "Al", "Al", "Al", "Al", "N", "N", "N", "N", "Ga", "Ga", "Ga", "Al", "N", "N", "N", "N", "Ga", "Ga", "Ga", "Ga", "N", "N", "N", "N", "Ga", "Ga", "Ga", "Ga", "N", "N", "N", "N", "Ga", "Ga", "Ga", "Ga", "N", "N", "N", "N", "Ga", "Ga", "Ga", "Ga", "N", "N", "N", "N", "Ga", "Ga", "Ga", "Ga", "N", "N", "N", "N", "Ga", "Ga", "Ga", "Ga", "Ga", "N", "N", "Ga", "Ga", "Ga", "N", "N", "N", "N", "Al", "Al", "N", "Al", "Al", "Cu", "Cu", "Al", "Cu", "Cu", "Al", "Cu", "Al", "Al", "Al", "Cu", "Al", "Cu", "Cu", "Cu", "Al", "Cu", "Al", "Al", "Al", "Cu", "Al"], "cartesian_positions_angstrom": [[2.163, 0.073, -14.708], [4.773, 0.983, -14.223], [0.917, 4.164, -14.128], [3.05, 2.821, -13.987], [3.229, 5.389, -12.7], [-1.342, 2.872, -12.623], [3.16, 0.253, -12.528], [1.399, 2.578, -12.393], [6.367, 0.013, -10.756], [-1.517, 2.765, -10.704], [3.207, 0.046, -10.682], [1.551, 2.718, -10.569], [-1.588, 4.621, -10.059], [1.598, 4.608, -10.038], [3.23, 1.884, -10.012], [-0.018, 1.804, -10.016], [-0.01, 1.822, -8.142], [-1.591, 4.608, -8.12], [1.596, 4.604, -8.106], [3.203, 1.852, -8.089], [1.584, 2.755, -7.465], [3.192, 0.006, -7.452], [-1.579, 2.767, -7.447], [3.19, 5.52, -7.446], [0.002, -0.001, -5.51], [4.788, 2.764, -5.51], [0.001, 5.524, -5.513], [1.592, 2.76, -5.52], [1.594, 4.6, -4.864], [3.189, 1.844, -4.866], [-1.591, 4.604, -4.86], [0.003, 1.841, -4.861], [1.594, 4.602, -2.917], [3.188, 1.841, -2.917], [-1.594, 4.602, -2.917], [0.0, 1.841, -2.917], [0.0, 0.0, -2.277], [4.783, 2.761, -2.277], [0.0, 5.522, -2.277], [1.594, 2.761, -2.277], [0.0, 0.0, -0.32], [4.783, 2.761, -0.32], [0.0, 5.522, -0.32], [1.594, 2.761, -0.32], [1.594, 4.602, 0.32], [3.188, 1.841, 0.32], [-1.594, 4.602, 0.32], [0.0, 1.841, 0.32], [1.594, 4.602, 2.277], [3.188, 1.841, 2.277], [-1.594, 4.602, 2.277], [0.0, 1.841, 2.277], [0.0, 0.0, 2.917], [4.783, 2.761, 2.917], [0.0, 5.522, 2.917], [1.594, 2.761, 2.917], [0.0, -0.002, 4.883], [4.779, 2.764, 4.881], [0.005, 5.523, 4.875], [1.591, 2.758, 4.885], [1.593, 4.601, 5.501], [3.188, 1.838, 5.5], [-1.586, 4.607, 5.498], [-0.008, 1.839, 5.499], [3.198, 0.006, 8.185], [-0.026, 1.835, 7.47], [1.602, 4.59, 7.474], [1.574, 2.74, 8.057], [6.395, -0.01, 8.074], [-1.608, 2.789, 8.083], [3.184, 1.844, 7.469], [-1.576, 4.617, 7.463], [6.348, -0.017, 10.053], [1.514, 2.712, 10.053], [3.127, 1.806, 10.595], [-1.838, 4.485, 10.94], [4.732, 2.77, 10.063], [1.497, 4.615, 10.464], [-0.085, 1.811, 10.634], [3.319, -0.068, 12.28], [3.835, 2.336, 12.899], [2.101, 4.048, 13.072], [5.739, 0.911, 13.109], [-1.974, 4.874, 13.488], [-0.31, 3.206, 13.706], [1.648, 1.769, 14.112], [3.733, 0.333, 14.658], [3.553, 3.082, 15.158], [0.03, 0.38, 15.506], [-1.059, 4.476, 16.043], [0.9, 3.122, 16.335], [2.507, 1.378, 16.642], [1.238, 5.497, 17.046], [3.12, 4.065, 17.365], [4.808, 2.371, 17.572], [0.37, 0.979, 17.974], [-0.709, 5.027, 18.504], [2.221, 2.291, 18.915], [1.925, 5.214, 19.478], [4.008, 3.696, 19.728], [-0.396, 2.361, 20.104]]}, "structure_relaxed_in_r2scan": {"lattice_angstrom": [[6.377, 0.0, 0.0], [-3.188, 5.523, 0.0], [-1.106, 0.405, 35.211]], "species": ["Cu", "Cu", "Cu", "Cu", "Al", "Al", "Al", "Al", "N", "N", "N", "N", "Ga", "Ga", "Ga", "Al", "N", "N", "N", "N", "Ga", "Ga", "Ga", "Ga", "N", "N", "N", "N", "Ga", "Ga", "Ga", "Ga", "N", "N", "N", "N", "Ga", "Ga", "Ga", "Ga", "N", "N", "N", "N", "Ga", "Ga", "Ga", "Ga", "N", "N", "N", "N", "Ga", "Ga", "Ga", "Ga", "N", "N", "N", "N", "Ga", "Ga", "Ga", "Ga", "Ga", "N", "N", "Ga", "Ga", "Ga", "N", "N", "N", "N", "Al", "Al", "N", "Al", "Al", "Cu", "Cu", "Al", "Cu", "Cu", "Al", "Cu", "Al", "Al", "Al", "Cu", "Al", "Cu", "Cu", "Cu", "Al", "Cu", "Al", "Al", "Al", "Cu", "Al"], "cartesian_positions_angstrom": [[2.172, 0.103, -14.793], [4.739, 1.011, -14.226], [0.922, 4.176, -14.133], [3.062, 2.918, -14.013], [3.261, 5.502, -12.693], [-1.322, 2.882, -12.606], [3.075, 0.191, -12.534], [1.392, 2.503, -12.421], [6.355, 0.011, -10.72], [-1.533, 2.759, -10.672], [3.188, 0.039, -10.665], [1.547, 2.729, -10.573], [-1.606, 4.612, -10.052], [1.586, 4.604, -10.053], [3.217, 1.88, -10.024], [-0.021, 1.807, -10.026], [-0.008, 1.823, -8.129], [-1.595, 4.605, -8.095], [1.591, 4.601, -8.094], [3.198, 1.848, -8.078], [1.584, 2.754, -7.473], [3.189, 0.003, -7.459], [-1.583, 2.762, -7.457], [3.184, 5.518, -7.455], [-0.003, -0.0, -5.504], [4.784, 2.763, -5.505], [-0.003, 5.524, -5.505], [1.588, 2.76, -5.514], [1.59, 4.6, -4.871], [3.185, 1.844, -4.873], [-1.596, 4.604, -4.869], [-0.002, 1.841, -4.868], [1.594, 4.602, -2.917], [3.188, 1.841, -2.917], [-1.594, 4.602, -2.917], [0.0, 1.841, -2.917], [0.0, 0.0, -2.277], [4.783, 2.761, -2.277], [0.0, 5.522, -2.277], [1.594, 2.761, -2.277], [0.0, 0.0, -0.32], [4.783, 2.761, -0.32], [0.0, 5.522, -0.32], [1.594, 2.761, -0.32], [1.594, 4.602, 0.32], [3.188, 1.841, 0.32], [-1.594, 4.602, 0.32], [0.0, 1.841, 0.32], [1.594, 4.602, 2.277], [3.188, 1.841, 2.277], [-1.594, 4.602, 2.277], [0.0, 1.841, 2.277], [0.0, 0.0, 2.917], [4.783, 2.761, 2.917], [0.0, 5.522, 2.917], [1.594, 2.761, 2.917], [0.013, -0.001, 4.865], [4.785, 2.77, 4.868], [0.017, 5.524, 4.863], [1.598, 2.755, 4.868], [1.608, 4.598, 5.503], [3.198, 1.837, 5.512], [-1.572, 4.613, 5.516], [-0.005, 1.839, 5.502], [3.254, 0.005, 8.207], [-0.018, 1.833, 7.451], [1.643, 4.578, 7.447], [1.586, 2.726, 8.058], [6.421, -0.007, 8.094], [-1.59, 2.798, 8.108], [3.208, 1.84, 7.463], [-1.538, 4.63, 7.468], [6.321, -0.01, 10.055], [1.484, 2.713, 10.025], [3.102, 1.895, 10.662], [-1.951, 4.45, 11.036], [4.713, 2.789, 10.065], [1.461, 4.618, 10.43], [-0.118, 1.82, 10.679], [3.288, -0.08, 12.248], [3.779, 2.301, 12.942], [2.095, 4.04, 13.002], [5.705, 0.924, 13.146], [-1.985, 4.914, 13.556], [-0.334, 3.226, 13.68], [1.592, 1.822, 14.189], [3.674, 0.312, 14.666], [3.554, 3.084, 15.185], [-0.006, 0.419, 15.534], [-1.096, 4.508, 16.086], [0.837, 3.11, 16.386], [2.484, 1.395, 16.667], [1.206, 5.488, 17.054], [3.075, 4.062, 17.397], [4.764, 2.37, 17.61], [0.334, 0.975, 17.991], [-0.74, 5.004, 18.553], [2.184, 2.284, 18.963], [1.885, 5.247, 19.536], [3.966, 3.668, 19.756], [-0.463, 2.337, 20.126]]}}], "notes_on_the_results": {"notes": ["in cell 1 the two interfaces together hold much more N than the semiconductor's formula gives, as the search could add and remove atoms; a real contact with less N to draw on could have another barrier", "a negative interface energy may mean that the two crystals gain by reacting, or may come from where a free chemical potential was put in its range. The barrier is that of the arrangements found, and another search could give a different one", "the search could add or remove atoms at the chemical potentials given, as if from a reservoir, and the interface energy includes what that gained; had the two crystals been their only source, with pure elements left over, the same cells would give 0.35 J/m², or less if those elements reacted in turn"]}, "run_times": ["structure search with the learned potential PET-MAD, 4 runs (101 to 228 atoms): 665 to 1,993 s each on 16 vCPUs (AMD EPYC).", "r²SCAN relaxation in our DFT code (101 atoms): 187 s on 16 vCPUs (AMD EPYC).", "r²SCAN single point in our DFT code (101 atoms): 758 s on 16 vCPUs (AMD EPYC)."]}